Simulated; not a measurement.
{"formula": "BeS", "space_group": "F-43m", "property": "point defect", "of": {"defect": "Cl on S's site"}, "method": {"name": "HSE06 supercell at one k-point, with the atoms held where r²SCAN left them after a search in PBEsol, and corrected for its size", "program": "VASP 6.6.1, with our DFT code for the band gap and the permittivities, and pydefect 0.10.1 for the correction", "known_error": "Twenty donors' levels were 0.13 eV from measured ones on average, but the eight deeper than 0.1 eV were 0.3 off and the worst 1.2."}, "notes": ["Charges from +1 to −1 were calculated, in a supercell of 54 atoms whose images lie 10.3 Å apart. There, at one mean-value k-point, away from Γ, VASP relaxed nine defect structures with PBEsol, and then, with r²SCAN, the best at each charge that the defect held. A relaxation stops, often at its first step in the second functional, once it is predicted to gain under 4 meV more in the first or 8 meV in the second, and that gain is counted. One that runs out of steps may have up to 50 meV left. The size correction (after Kumagai and Oba) uses a static permittivity of 7.1.", "Only the nearest neighbours are listed, so longer bonds may be left out.", "The remaining notes are on the crystal's structure and ground state.", "The gap in r²SCAN is typically 20 to 30% too narrow, by our tests."], "caution": "Some of these results are doubtful; see the notes after them.", "values": {"host_band_gap_eV": 4.09, "stable_charges": [1, 0, -1], "transition_levels": [{"charges": "+1/0", "above_valence_band_eV": 3.99, "below_conduction_band_eV": 0.1, "kind": "shallow donor"}, {"charges": "0/-1", "above_valence_band_eV": 4.04, "below_conduction_band_eV": 0.05}]}, "structure": {"cell": {"a": 4.869}, "sites": [["Be", "4a", 0, 0, 0], ["S", "4c", 0.25, 0.25, 0.25]], "relaxed_in": "r²SCAN", "starting_structure": "a measured one from the Crystallography Open Database"}, "ground_state": {"method": "r²SCAN", "program": "our DFT code", "energy_above_hull_meV_per_atom": 0, "magnetic_order": "none"}, "notes_on_the_results": {"notes": ["VASP then ran HSE06 on three of the defect's structures and on the perfect cell, with the atoms held. Those are the states that were stable in r²SCAN or might become so, and the hybrid hasn't tested any other charge. The valence-band top is the perfect cell's highest level, moved by r²SCAN's step from its k-point to the true top, and the gap of 4.1 eV is HSE06's by our DFT code.", "As the Fermi level rises through the gap, the defect's charge goes from +1 to 0, then −1. (+1/0) is shallow: no deeper state of its electron was found, and a hydrogen-like model with a calculated band mass of 0.37 free-electron masses binds it by roughly 0.1 eV. (0/−1) lies 4.04 eV above the valence-band top and 0.05 eV below the conduction-band bottom.", "Counting from the valence-band top, the study from r²SCAN's energies, in the same gap, has (+1/0) shallow, about 0.1 eV from the conduction-band bottom by a hydrogen-like model.", "At a charge of +1, it has 4 Be at 2.25 to 2.30 Å, where S had 4 Be at 2.11 Å. At a charge of −1, it has 3 Be at 2.18 Å, where S had 4 Be at 2.11 Å, and 2 Be atoms have moved 0.7 to 0.9 Å off their sites.", "A shallow level's depth isn't the hybrid's own, since the model takes its mass and permittivity from the study in r²SCAN. The level (0/−1) lies so near the conduction-band bottom that the charge −1 may not be stable. HSE06 often makes so wide a gap too narrow, by a few tenths of an eV or, in the widest, by over 2 eV, so levels may lie further from one edge or both than is given, and one just inside the true gap may be missed."]}, "run_times": {"this_property": ["Our DFT code, r²SCAN single point (2 atoms, 7×7×7 k-mesh): 1 s on 4 vCPUs (Intel Xeon).", "Our DFT code, HSE06 single point with band energies (2 atoms, 6×6×6 k-mesh, bands at 2 k-points): 3 s on 16 vCPUs (AMD EPYC).", "Our DFT code, r²SCAN single point with band energies (2 atoms, 9×9×9 k-mesh, bands at 4 k-points): 2 s on 4 vCPUs (AMD EPYC).", "Our DFT code, r²SCAN DFPT Γ-point phonons, permittivity and Born charges with their ground state (2 atoms, 7×7×7 k-mesh, 8×8×8 k-mesh for the field's response in a reduced basis): 19 s on 4 vCPUs (AMD EPYC).", "pydefect, finite-size charge corrections, 10 runs: 2 to 3 s each on 4 vCPUs (AMD EPYC), summing to 27 s.", "Its runs, timed or not, include those on the perfect crystal, and the semilocal search for the defect's structures."]}}